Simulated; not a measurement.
{"formula": "CaBi2S2F4", "space_group": "I4/mmm", "property": "electric field gradients and quadrupole couplings", "method": {"name": "r²SCAN", "program": "dft", "known_error": "In our tests on 74 crystals, 83 quadrupole couplings of various elements lay typically 10% from the measured ones, and within 25% four times in five, though small ones can be far off."}, "notes": ["The gradients are for atoms at rest. Vzz is the tensor's principal value of largest size. A coupling is the size of eQVzz/h, for the isotope's tabulated quadrupole moment Q (Stone, IAEA, INDC(NDS)-0833, 2021, and for Bi arXiv:2503.19488). The gradients are calculated with harder PAW data than usual, which can change the gradients at elements other than Bi by about a tenth.", "Spin–orbit coupling is left out, which can move the gradients at and beside Bi. In our tests it moved some heavy elements' by next to nothing, and Bi's in Bi₂Se₃ by over half.", "The remaining notes are on the crystal's structure and ground state.", "Without spin–orbit coupling, the gap in r²SCAN of a compound of Pb, Bi or Po can be far wider than the real one, as it is in PbTe and Bi₂Te₃.", "With spin–orbit coupling a gap in r²SCAN is usually too narrow, so it needn't be nearer the real one than the gap without."], "values": {"sites": {"Ca": {"Vzz_1e21_V_per_m2": 0.3, "asymmetry": 0.0, "isotope": "43Ca", "quadrupole_coupling_size_MHz": 0.295, "highest_NQR_line_MHz": 0.063}, "Bi": {"Vzz_1e21_V_per_m2": 6.2, "asymmetry": 0.0, "Vzz_axis": "along c (towards a neighbouring S)", "isotope": "209Bi", "quadrupole_coupling_size_MHz": 63.2, "highest_NQR_line_MHz": 10.5}, "S": {"Vzz_1e21_V_per_m2": -2.42, "asymmetry": 0.0, "isotope": "33S", "quadrupole_coupling_size_MHz": 4.07, "highest_NQR_line_MHz": 2.03}, "F": {"Vzz_1e21_V_per_m2": -2.27, "asymmetry": 0.31}}}, "structure": {"cell": {"a": 3.906, "c": 19.394}, "sites": [["Ca", "2a", 0, 0, 0], ["Bi", "4e", 0, 0, 0.3451], ["S", "4e", 0, 0, 0.1995], ["F", "8g", 0, 0.5, 0.0689]], "relaxed_in": "r²SCAN", "starting_structure": "a calculated one, made by putting other elements into a structure from the Materials Project or the Crystallography Open Database and relaxing it with the learned potential PET-OMat"}, "ground_state": {"method": "r²SCAN", "program": "dft", "energy_above_hull_meV_per_atom": 22, "magnetic_order": "none"}, "notes_on_the_results": {"notes": ["By Löwdin's projections, Bi's p orbital along the axis of Vzz holds 0.57 electrons, and the two across it 0.61 each on average. These counts move charge from anions to cations, so they compare only between sites with like neighbours, and to about 0.03 electron. In our tests an imbalance of under 0.2 electron followed the gradient poorly."]}, "run_times": {"this_property": ["r²SCAN single point with electric field gradients (9 atoms, 256 k-points, 800 eV cutoff): 15 s on 4 vCPUs (AMD EPYC).", "r²SCAN single point (9 atoms, 256 k-points): 8 s on 4 vCPUs (AMD EPYC).", "Together these used 92 vCPU-seconds."]}}